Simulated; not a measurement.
{"formula": "BaIr4In2Ge4", "space_group": "I-42m", "property": "refractive index and optical absorption", "method": {"name": "r²SCAN by independent particles, moved to HSE06's gap, without excitons, local fields, phonons or spin–orbit coupling", "program": "dft", "known_error": "In our tests on 54 crystals with direct gaps over 1.2 eV, it missed the refractive index measured below the gap by 3% on average, while Abbe numbers were about a quarter too high, and absorption near the edge was often only half the measured."}, "notes": ["If p, d or f levels of Ir form a band edge, spin–orbit coupling mixes them, which can brighten a weak or forbidden transition, though not one that parity forbids, and can shrink the spread between polarisations.", "The onsets share the error of HSE06's gap. In our tests on nine compounds of Pd, Pt or Ir without moments, none an oxide, fluoride or chloride, HSE06 missed the measured gap by 0.3 eV on average, either way.", "Coordinates of k are in the reciprocal axes of the conventional cell.", "The remaining notes are on the crystal's structure and ground state.", "In an intermetallic compound, boride, carbide or silicide of a transition metal, the gap in r²SCAN can be too wide as well as too narrow."], "caution": "Some of these results are doubtful; see the notes after them.", "values": {"refractive_index_at_long_wavelengths": 4.42, "electronic_permittivity": 19.5, "refractive_index_at_589_nm": 4.81, "refractive_index_at_589_nm_by_polarisation": {"across c": 4.87, "along c": 4.7}, "birefringence_at_long_wavelengths": 0.41, "birefringence_at_589_nm": 0.168, "abbe_number": null, "onset_of_direct_absorption_at_1_per_μm_eV": 0.91, "onset_above_band_gap_eV": 0.33, "onset_of_direct_absorption_at_10_per_μm_eV": 1.23, "direct_absorption_at_589_nm_per_μm": 23, "efficiency_of_an_ideal_solar_cell_0.5_μm_thick_by_direct_absorption_percent": 14.7}, "structure": {"cell": {"a": 7.023, "c": 8.747}, "sites": [["Ba", "2a", 0, 0, 0], ["Ir", "8i", 0.155, 0.155, 0.3953], ["In", "4c", 0, 0.5, 0], ["Ge", "8i", 0.1849, 0.1849, 0.6906]], "relaxed_in": "r²SCAN", "starting_structure": "a calculated one, made by putting other elements into a structure from the Materials Project or the Crystallography Open Database and relaxing it with the learned potential PET-OMat"}, "ground_state": {"method": "r²SCAN", "program": "dft", "energy_above_hull_meV_per_atom": 0, "magnetic_order": "none"}, "notes_on_the_results": {"notes": ["Every transition is moved up by 0.24 eV, which makes the least direct gap 0.90 eV, as in HSE06. The band gap in HSE06 is 0.58 eV, and without phonons nothing is absorbed between the two.", "The transition across r²SCAN's least direct gap, at a point near k = (0.31, 0, 0.29), is weak: its Kane energy 2|p|²/m is 0.12 eV, as a mean over polarisations (0.17 across c and 0.03 along c). The first transition at that point whose mean Kane energy is 1 eV or more lies 1.46 eV higher.", "Some polarisation reaches 1 per μm at 0.91 eV, and at 1.00 eV all of them do, a spread of 0.09 eV. By axis, it is first reached at 0.91 eV across c and 1.00 eV along c.", "Up to 8 eV, the mean ε₂, smoothed by 0.1 eV, has a peak of 22 at 2.8 eV.", "Light of 589 nm lies above the direct gap, so the index there is the real part of a complex one, which we haven't tested and which can change fast with the wavelength. The mean index rises by 0.1291 from 656 to 486 nm, for an Abbe number of 29.7, which doesn't count, since the crystal absorbs at or near those wavelengths.", "Sunlight (AM1.5G) offers 63.2 mA/cm² above the band gap of 0.58 eV, of which a film 500 nm thick on a mirror, with no reflection at its front, absorbs 51.8 by direct transitions. With only the radiative loss of a perfect absorber with that gap, a film's efficiency would be 14.7%.", "Spin–orbit coupling, which is left out, narrows the least direct gap by 0.07 eV, and may move the onsets by as much."]}, "run_times": {"this_property": ["HSE06 single point with band energies (11 atoms, 75 k-points, bands at 6 k-points): 39 s on 16 vCPUs (AMD EPYC).", "r²SCAN single point with independent-particle optics (11 atoms, 144 k-points, 72-point k-mesh for the optics, 148 bands, k·p interpolation between the k-points): 90 s on 4 vCPUs (AMD EPYC).", "r²SCAN single point with independent-particle optics (11 atoms, 144 k-points, 1 k-point for the optics, 41 empty bands): 36 s on 4 vCPUs (AMD EPYC).", "Together these used 19 vCPU-minutes."]}}